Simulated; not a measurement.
{"formula": "ScMg3Cu8", "space_group": "R3m", "property": "electric field gradients and quadrupole couplings", "method": {"name": "r²SCAN", "program": "dft", "known_error": "In our tests on 74 crystals, 83 quadrupole couplings of various elements lay typically 10% from the measured ones, and within 25% four times in five, though small ones can be far off."}, "notes": ["The gradients are for atoms at rest. Vzz is the tensor's principal value of largest size. A coupling is the size of eQVzz/h, for the isotope's tabulated quadrupole moment Q (Stone, IAEA, INDC(NDS)-0833, 2021). A site's number counts its element's sites in the structure's order."], "caution": "Some of these results are doubtful; see the notes after them.", "structure": {"cell": {"a": 4.931, "c": 24.254}, "sites": [["Sc", "3a", 0, 0, 0], ["Mg", "3a", 0, 0, 0.1264], ["Mg", "3a", 0, 0, 0.4982], ["Mg", "3a", 0, 0, 0.6215], ["Cu", "3a", 0, 0, 0.3116], ["Cu", "3a", 0, 0, 0.8119], ["Cu", "9b", 0.1666, 0.8334, 0.8953], ["Cu", "9b", 0.1673, 0.8327, 0.395]], "relaxed_in": "r²SCAN", "starting_structure": "a calculated one from the Alexandria database"}, "values": {"sites": {"Sc": {"Vzz_1e21_V_per_m2": -0.63, "asymmetry": 0.0, "isotope": "45Sc", "quadrupole_coupling_size_MHz": 3.36, "highest_NQR_line_MHz": 0.72}, "Mg1": {"Vzz_1e21_V_per_m2": -0.42, "asymmetry": 0.0, "isotope": "25Mg", "quadrupole_coupling_size_MHz": 2.03, "highest_NQR_line_MHz": 0.61}, "Mg2": {"Vzz_1e21_V_per_m2": 0.29, "asymmetry": 0.0, "isotope": "25Mg", "quadrupole_coupling_size_MHz": 1.38, "highest_NQR_line_MHz": 0.413}, "Mg3": {"Vzz_1e21_V_per_m2": 0.48, "asymmetry": 0.0, "isotope": "25Mg", "quadrupole_coupling_size_MHz": 2.3, "highest_NQR_line_MHz": 0.69}, "Cu1": {"Vzz_1e21_V_per_m2": -5.33, "asymmetry": 0.0, "Vzz_axis": "along c", "isotope": "63Cu", "quadrupole_coupling_size_MHz": 28.4, "highest_NQR_line_MHz": 14.2}, "Cu2": {"Vzz_1e21_V_per_m2": -5.11, "asymmetry": 0.0, "Vzz_axis": "along c", "isotope": "63Cu", "quadrupole_coupling_size_MHz": 27.2, "highest_NQR_line_MHz": 13.6}, "Cu3": {"Vzz_1e21_V_per_m2": -5.58, "asymmetry": 0.04, "Vzz_axis": "at 34° to its shortest bond (to Cu)", "isotope": "63Cu", "quadrupole_coupling_size_MHz": 29.7, "highest_NQR_line_MHz": 14.9}, "Cu4": {"Vzz_1e21_V_per_m2": -4.93, "asymmetry": 0.1, "Vzz_axis": "at 37° to its shortest bond (to Cu)", "isotope": "63Cu", "quadrupole_coupling_size_MHz": 26.2, "highest_NQR_line_MHz": 13.1}}}, "ground_state": {"method": "r²SCAN", "program": "dft", "energy_above_hull_meV_per_atom": 5, "magnetic_order": "none"}, "notes_on_the_results": {"notes": ["By Löwdin's projections, Cu1's d orbitals hold 9.76 electrons, and dxy + dx²−y² − (dxz + dyz)/2 − dz² is 0.00, with z along the axis of Vzz; Cu2's d orbitals hold 9.82 electrons, and dxy + dx²−y² − (dxz + dyz)/2 − dz² is +0.02, with z along the axis of Vzz; Cu3's d orbitals hold 9.80 electrons, and dxy + dx²−y² − (dxz + dyz)/2 − dz² is +0.01, with z along the axis of Vzz. These counts move charge from anions to cations, so they compare only between sites with like neighbours, and to about 0.03 electron. A positive imbalance makes Vzz more positive, but uneven p orbitals, which aren't counted, often outweigh it.", "At Sc, Mg1, Mg2 and Mg3, a coarser mesh of k-points may change the gradient by up to a quarter, or by 0.04 × 10²¹ V/m² where it is small."]}, "run_times": {"this_property": ["r²SCAN single point with electric field gradients (12 atoms, 1,323 k-points): 42 s on 16 vCPUs (Intel Xeon).", "r²SCAN single point with electric field gradients (12 atoms, 500 k-points): 53 s on 4 vCPUs (AMD EPYC).", "r²SCAN single point (12 atoms, 500 k-points): 56 s on 4 vCPUs (AMD EPYC).", "Together these used 18 vCPU-minutes."]}}